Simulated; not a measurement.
{"formula": "In(NH3)(NH2)F2", "space_group": "P2_1/c", "property": "Seebeck coefficient against doping and temperature", "of": {"carriers": "holes"}, "method": {"name": "Boltzmann equation at a constant relaxation time, on r²SCAN's bands with spin–orbit coupling and without rVV10", "program": "The DFT code and BoltzTraP2 26.3.1", "known_error": "In our only tests with gaps over 1 eV in r²SCAN, on three oxides and TiCoSb, whose gaps reach 2.2 eV, it fell short of all 14 measured coefficients, typically by a third. Our checks add no k-points between the lines that a note describes, so a value can occasionally be off by several times what they show, above all where many bands cross near an edge, as in a supercell."}, "notes": ["Each mass is that of one parabolic band with as many holes and the same conductivity or Seebeck coefficient.", "While one sign of carrier conducts, the coefficient depends on how the relaxation time changes with energy, and not on its length. The second set of values has scattering in proportion to the density of states, which in doped crystals missed measurements by more, nearly always falling short, and sometimes had the wrong sign.", "The highest power factor is sought among the dopings of 10¹⁷ to 10²¹ per cm³ that give the coefficient the carriers' own sign, and leave the Fermi level within 0.5 eV of the gap.", "Doping only moves the Fermi level in the static crystal's bands, which is crude at 10²¹ per cm³. Phonon drag and polarons are left out, and whether the crystal can be so doped or so heated isn't calculated.", "The remaining notes are on the crystal's structure and ground state.", "The gap in r²SCAN+rVV10 is typically 20 to 30% too narrow, by our tests."], "caution": "Some of these results are doubtful; see the notes after them.", "values": {"net_doping_per_cm3": [1e+18, 1e+19, 1e+20, 1e+21], "seebeck_coefficient_microvolt_per_K": {"300 K": [666, 468, 272, 89], "600 K": [726, 528, 330, 132], "900 K": [757, 558, 360, 160]}, "seebeck_coefficient_with_scattering_by_density_of_states_microvolt_per_K": {"300 K": [630, 432, 238, 69], "600 K": [697, 499, 301, 104], "900 K": [729, 530, 332, 131]}, "seebeck_coefficient_by_axis_microvolt_per_K": {"best conducting": {"300 K": [667, 469, 272, 91], "600 K": [727, 529, 330, 132], "900 K": [757, 559, 360, 160]}, "second": {"300 K": [670, 472, 275, 85], "600 K": [725, 526, 328, 128], "900 K": [753, 555, 356, 156]}, "third": {"300 K": [null, null, null, 81], "600 K": [null, null, null, 138], "900 K": [767, 569, 371, 180]}}, "conductivity_over_relaxation_time_1e18_per_ohm_m_s": {"300 K": [0.011, 0.11, 1.1, 9.8], "600 K": [0.009, 0.09, 0.89, 7.8], "900 K": [0.0068, 0.068, 0.67, 5.8]}, "conductivity_over_relaxation_time_by_axis_1e18_per_ohm_m_s": {"best conducting": {"300 K": [0.025, 0.25, 2.4, 22], "600 K": [0.02, 0.2, 2.0, 18], "900 K": [0.015, 0.15, 1.5, 13]}, "second": {"300 K": [0.0072, 0.072, 0.72, 6.6], "600 K": [0.0059, 0.059, 0.58, 5.1], "900 K": [0.0044, 0.044, 0.44, 3.8]}, "third": {"300 K": [null, null, null, 0.81], "600 K": [null, null, null, 0.68], "900 K": [0.00064, 0.0064, 0.063, 0.55]}}, "fermi_level_below_the_valence_band_top_eV": {"300 K": [-0.14, -0.08, -0.02, 0.08], "600 K": [-0.33, -0.21, -0.09, 0.06], "900 K": [-0.55, -0.37, -0.19, 0.01]}, "conductivity_mass_in_electron_masses": {"300 K": [2.6, 2.6, 2.6, 2.9], "600 K": [3.1, 3.1, 3.2, 3.6], "900 K": [4.1, 4.2, 4.2, 4.8]}, "seebeck_mass_in_electron_masses": {"300 K": [3.8, 3.8, 3.8, 3.1], "600 K": [3.0, 3.0, 3.0, 2.5], "900 K": [2.6, 2.6, 2.5, 2.2]}, "highest_power_factor_over_relaxation_time_1e10_W_per_m_K2_s": {"300 K": 11, "600 K": 15, "900 K": 16}, "doping_at_that_power_factor_per_cm3": {"300 K": 4e+20, "600 K": 5e+20, "900 K": 7e+20}, "seebeck_coefficient_at_that_power_factor_microvolt_per_K": {"300 K": 165, "600 K": 184, "900 K": 194}, "gap_of_these_bands_eV": 4.26}, "structure": {"cell": {"a": 7.685, "b": 5.384, "c": 10.854, "beta": 128.69}, "sites": [["In", "4e", 0.2159, 0.0711, 0.3556], ["N", "4e", 0.0192, 0.1413, 0.858], ["N", "4e", 0.3587, 0.1737, 0.7765], ["H", "4e", 0.0604, 0.7175, 0.6029], ["H", "4e", 0.1219, 0.0071, 0.9385], ["H", "4e", 0.2662, 0.1343, 0.6594], ["H", "4e", 0.3954, 0.006, 0.8325], ["H", "4e", 0.4917, 0.754, 0.1843], ["F", "4e", 0.1848, 0.6546, 0.0005], ["F", "4e", 0.4753, 0.6916, 0.9145]], "relaxed_in": "r²SCAN+rVV10", "starting_structure": "a calculated one from the Materials Project"}, "ground_state": {"method": "r²SCAN+rVV10", "program": "dft", "energy_above_hull_meV_per_atom": 0, "magnetic_order": "none"}, "notes_on_the_results": {"notes": ["The bands have a gap of 4.26 eV, against a gap of 4.26 eV without spin–orbit coupling.", "Within 0.3 eV of their top, the valence bands have maxima at Γ (one valley).", "The sums count the calculated bands' states within 1.2 eV of the band edges, with BoltzTraP2's limit on the Fermi function's argument (fd._FD_XMAX) set to 60. For the second set, our script finds the mean squared velocity at each energy in bins of 0.005 meV, on up to eight randomly shifted k-meshes.", "BoltzTraP2 interpolated the bands from 509 k-points that symmetry leaves distinct, and misses further points near the edges by about 1 meV. The crystal's lattice planes lie up to 8.5 Å apart, so each k-point near a band edge was put on a line of 12 across the zone, at right angles to those planes. As a check, the sums were repeated with lines of half as many, and with a Fourier series that is smoother from one line to the next, each time with other random shifts. That changes the given tables of Seebeck coefficients and conductivities by 5% or less, with a coefficient's size taken as at least 86 μV/K and at most 500. Any that it changes by over 5%, or doesn't give, is null, as is an axis's coefficient wherever its conductivity is. So is any mass or power factor that rests on one, or itself changes by over 10%, or whose best doping isn't settled.", "The values without an axis are for grains of all orientations side by side. In so low a symmetry the axes are the conductivity's principal ones, which are found anew at each doping and temperature. It can conduct under 5% as well along the third as it does at best, so the coefficient there is of little use."]}, "run_times": {"this_property": ["r²SCAN single point (40 atoms, 32 k-points): 19 s on 4 vCPUs (AMD EPYC).", "r²SCAN single point (40 atoms, 120 k-points): 7 s on 16 vCPUs (AMD EPYC).", "r²SCAN single point with band energies, 2 runs (40 atoms, 32 k-points): 7 s (bands at 5 k-points) and 16 s (bands at 84 k-points) on 16 vCPUs (AMD EPYC).", "r²SCAN+SOC single point with band energies, 3 runs (40 atoms, 32 k-points): from 30 s (bands at 39 k-points) to 64 s (bands at 121 k-points) on 16 vCPUs (AMD EPYC), summing to 2.1 min.", "r²SCAN+SOC single point with band energies, 2 runs (40 atoms, 32 k-points): 95 s (bands at 170 k-points) and 3.5 min (bands at 169 k-points) on 16 vCPUs (Intel Xeon).", "BoltzTraP2, band interpolation and Boltzmann transport, 3 runs (40 atoms, 8 bands): from 9 s (335 irreducible k-points) to 10 s (509 irreducible k-points) on 4 vCPUs (AMD EPYC), summing to 29 s.", "BoltzTraP2, band interpolation and search for valleys (40 atoms, 8 bands, 176 irreducible k-points): 3 s on 4 vCPUs (AMD EPYC).", "Together these used 2.1 vCPU-hours."]}}